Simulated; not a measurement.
{"formula": "Si3P4", "space_group": "P-43m", "property": "point defect", "of": {"defect": "interstitial H"}, "method": {"name": "HSE06 supercell at one k-point, with the atoms held where r²SCAN left them after a search in PBEsol, and corrected for its size", "program": "VASP 6.6.1, with our DFT code for the band gap and the permittivities, and pydefect 0.10.1 for the correction", "known_error": "Hydrogen's levels were 0.09 eV from measured ones on average in eight semiconductors."}, "notes": ["Charges from +1 to −1 were calculated, in a supercell of 56 atoms whose images lie 10.2 Å apart. There, at one mean-value k-point, away from Γ, VASP relaxed eleven defect structures with PBEsol, and then, with r²SCAN, the best at each charge that the defect held. A relaxation stops, often at its first step in the second functional, once it is predicted to gain under 4 meV more in the first or 8 meV in the second, and that gain is counted. One that runs out of steps may have up to 50 meV left. The size correction (after Kumagai and Oba) uses a static permittivity of 13.1.", "Only the nearest neighbours are listed, so longer bonds may be left out.", "A shallow level's depth isn't the hybrid's own, since the model takes its mass and permittivity from the study in r²SCAN."], "caution": "Some of these results are doubtful; see the notes after them.", "values": {"host_band_gap_eV": 1.02, "stable_charges": [1, 0], "transition_levels": [{"charges": "+1/0", "above_valence_band_eV": 0.97, "below_conduction_band_eV": 0.04, "kind": "shallow donor"}]}, "structure": {"cell": {"a": 5.083}, "sites": [["Si", "3c", 0, 0.5, 0.5], ["P", "4e", 0.2274, 0.2274, 0.2274]], "relaxed_in": "r²SCAN", "starting_structure": "a calculated one from the Alexandria database"}, "ground_state": {"method": "r²SCAN", "program": "our DFT code", "energy_above_hull_meV_per_atom": 31, "magnetic_order": "none"}, "notes_on_the_results": {"notes": ["VASP then ran HSE06 on two of the defect's structures and on the perfect cell, with the atoms held. Those are the states that were stable in r²SCAN or might become so, and the hybrid hasn't tested any other charge. The valence-band top is the perfect cell's highest level, moved by r²SCAN's step from its k-point to the true top, and the gap of 1.0 eV is HSE06's by our DFT code.", "As the Fermi level rises through the gap, the defect's charge goes from +1 to 0. (+1/0) is shallow: no deeper state of its electron was found, and a hydrogen-like model with a calculated band mass of 0.54 free-electron masses binds it by roughly 0.043 eV. No negative state was found to be stable in the gap.", "Counting from the valence-band top, the study from r²SCAN's energies, in the same gap, has (+1/0) shallow, about 0.043 eV from the conduction-band bottom by a hydrogen-like model.", "At a charge of +1, it has 1 P at 1.40 Å.", "In HSE06 some of the charge is in a band at a charge of 0, so that state is left out.", "These further numbers aren't settled. A state at a charge of 0 isn't counted, since some of the charge is in a band. If it is counted, then by HSE06's own states, at +1 and 0, (+1/0) lies 0.09 eV inside the conduction band. The energy of so spread an electron depends on the cell. At its one k-point, the perfect crystal's lowest empty level lies 0.37 eV above the conduction-band bottom, and the electron gains up to 0.12 eV by exchange with itself.", "The remaining notes are on the crystal's structure and ground state.", "At its size, the gap in r²SCAN is typically 20 to 40% too narrow, by our tests, and can be under half the real one."]}, "run_times": {"this_property": ["Our DFT code, r²SCAN single point (7 atoms, 5×5×5 k-mesh): 3 s on 4 vCPUs (Intel Xeon 6975P-C).", "Our DFT code, HSE06 single point with band energies (7 atoms, 108 k-points, bands at 2 k-points): 15 s on 16 vCPUs (AMD EPYC).", "Our DFT code, r²SCAN single point with band energies (7 atoms, 128 k-points, bands at 4 k-points): 4 s on 4 vCPUs (AMD EPYC).", "Our DFT code, r²SCAN DFPT Γ-point phonons, permittivity and Born charges with their ground state (7 atoms, 500 k-points, 14×14×14 k-mesh for the density and further k-points of its own for the field's response): 45 s on 16 vCPUs (AMD EPYC).", "pydefect, finite-size charge corrections, 12 runs: 2 to 3 s each on 4 vCPUs, summing to 26 s.", "Its runs, timed or not, include those on the perfect crystal, and the semilocal search for the defect's structures."]}}